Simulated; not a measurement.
{"property": "core-level binding energies and their shifts (XPS)", "surface": "bare Pt(111)", "species": "SiMe3Cl (chlorotrimethylsilane), after a reaction on the surface. It is split into C3H9Si (bonded to the surface's Pt) and Cl (bonded to the surface's Pt). Within the adsorbate 1 Si–Cl bond opened.", "structure_from": "r²SCAN+rVV10 in our DFT code relaxed it, after a search with a learned potential. That search was for the whole adsorbate and met this product on the way, so other products may lie lower, and the barrier to it wasn't calculated. In that functional it lies at -1.49 eV from the clean slab and the free adsorbate.", "series": ["Core levels of the products of the adsorption of trimethylsilyl compounds, Me3SiX, on bare Pt(111), changing the group X", "Core levels of the products of the adsorption of the methylchlorosilanes on bare Pt(111), changing the number of Cl", "Core levels of the products of the adsorption of SiMe3Cl on the close-packed faces of bare metals, changing the metal"], "slab": "The slab was cut from the bulk crystal, with 4 atomic layers. The lowest 2 are held at the bulk's places. Here its cell has 64 Pt, Si, 3 C, 9 H and Cl in all, on 1.07 nm², which makes 0.94 of the added species per nm².", "definition": "A binding energy is the energy that takes one electron out of that atom's core shell, with the other electrons relaxed and the nuclei held, as in the main line of an X-ray photoelectron spectrum (XPS). It counts from the Fermi level. For a shift from a gas, the clean face's work function is added. A shift is this line less the other, so that a positive one is a higher binding energy. Its initial-state part is the change in the depth of the shell's Kohn–Sham level without a hole, and its final-state part is the rest, which is negative where the hole is better screened. Satellites, multiplets and vibrations are left out.", "method": "Plane-wave PAW DFT in VASP 6.6.1, in r²SCAN, RPBE and PBEsol, all on that one structure, with a cutoff of 450 eV, real-space projectors, Gaussian smearing of 0.15 eV, a Γ-centred 3×3 mesh, and the Coulomb kernel cut off across the vacuum. The PAW files are Pt, Si_GW, C, H and Cl_GW. Each energy is the difference of two self-consistent total energies, with and without the hole (ΔSCF). The hole is spherical and has no spin, and the rest of the core is frozen. The runs have no spin. The electron goes to the Fermi level. Our own classical correction, for a charge and its mirror image with the calculated dipole, takes out the repulsion of the hole's periodic images. Charges are Bader's, from critic2, and count the hole's own. They're only a rough guide to a shift, since a hole makes its atom's basin swell, and the border between two atoms of one element moves easily. So a species' gain of Bader electrons overstates what the hole draws from the slab, most of all where its atom is bonded to the surface. A bond here is a distance within about 0.4 Å of the sum of two covalent radii. For H that is 0.3 Å, so a line's fragment may be named without an H that bridges to the surface.", "scale": "The calculation gives only differences, so each functional is made to match one measured line of each element, which no shift depends on: Si 2p3/2 at 107.1 eV in SiH4 gas (our estimate from the 107.3 eV that Ozaki et al., 2016 give for Si 2p, which we take for the doublet's centre); Cl 2p3/2 at 207.39 eV in HCl gas (as given by Beach, 1985); C 1s at 290.84 eV in CH4 gas (as given by Wang and Chong, 2025); Pt 4f7/2 at 71.07 eV from the Fermi level in platinum (as given by NIST Technical Note 1289).", "known_errors": "Our lab check was on faces of metals, clean and with atoms or small molecules. r²SCAN missed 19 measured shifts of the substrate's own top atoms by 0.07 eV on average, or 20% of their mean size (RPBE by 0.06 eV and PBEsol by 0.06 eV), and by 0.1 at most, and had the right sign in 15 of the 15 of 0.2 eV or more. It missed 34 binding energies by 0.20 eV on average, or 0.05% (RPBE by 0.26 eV and PBEsol by 0.27 eV), and by 0.7 at most. In a change of those from one species or surface to another it missed by 0.29 eV, or 23% of the changes' mean size. That met our own marks. It had no case like this one, with such a species on this sort of substrate, so these values' errors may be larger. On the molecules by which we chose the PAW files, r²SCAN's shifts differed on average from those of all-electron PySCF, whose whole core relaxes, by 0.18 eV for Si (7%; 6 molecules; 0.11 eV in the final-state part alone), 0.09 eV for Cl (3%; 7 molecules; 0.03 eV in the final-state part alone), 0.05 eV for C (1%; 10 molecules; 0.03 eV in the final-state part alone) and 0.03 eV for Pt (2%; 3 molecules; 0.05 eV in the final-state part alone). In tests on Al, Cu or Ru, a line moved by 0.02 eV on average and 0.07 at most with the holes twice as far apart, at the same coverage (6 holes, in PBEsol); by 0.01 eV on average and 0.02 at most with a finer k-mesh (6 holes, in PBEsol); by 0.04 eV on average and 0.14 at most with a cutoff of 600 eV and exact projectors (6 holes, in r²SCAN). At the top of a tall species the holes' distance moved one by 0.11 eV. No thicker slab of a metal was tested. No shift of a surface species from a free molecule was checked against measurements, and such a one also has the error of the face's vacuum level. The lines are for this coverage, and include the field of the species in the other cells. In three PBEsol tests outside metals, a quarter of the coverage moved a line by 0.14 to 0.37 eV, or 14 to 27% of the species' change to the vacuum level. A line also depends on its structure: bonds 0.02 Å shorter moved one molecule's Hf 4f by 0.22 eV.", "substrate": {"about": "Its own lines are of a hole in a supercell of 64 atoms of the bulk crystal, at the slab's calculated lattice. The scales' crystals have lattices of their own, so even a pure metal's line can differ a little from the one that sets its scale.", "binding_energy_eV": {"Pt 4f7/2": {"r²SCAN": 71.06, "RPBE": 71.06, "PBEsol": 71.06}}, "clean_face's_work_function_eV": {"r²SCAN": 5.79, "RPBE": 5.53, "PBEsol": 5.84}, "work_function_with_the_species_in_r²SCAN_eV": 5.13}, "lines": [{"line": "Si 2p3/2", "atom": "Si1", "which_is": "Si in C3H9Si, bonded to 3 C, and to Pt of the surface", "atoms_like_it_with_itself": 1, "bond_lengths_ang": {"C": [1.87, 1.87, 1.87], "surface Pt": [2.35]}, "height_over_the_clean_face's_outermost_heavy_atom_ang": 2.6, "binding_energy_eV": {"r²SCAN": 99.02, "RPBE": 99.09, "PBEsol": 99.09}, "shifts": [{"from": "free SiMe3Cl's Si bonded to 3 C and Cl", "eV": {"r²SCAN": -2.1, "RPBE": -2.18, "PBEsol": -1.97}, "initial-state_part_in_r²SCAN_eV": 0.34, "final-state_part_in_r²SCAN_eV": -2.44}], "in_r²SCAN": {"bader_charge_without_and_with_the_hole_e": [2.65, 1.55], "species'_gain_of_bader_electrons_with_the_hole": 1.03, "correction_for_the_hole's_images_already_included_eV": -0.05}}, {"line": "Cl 2p3/2", "atom": "Cl2", "which_is": "Cl, bonded to 3 Pt of the surface", "atoms_like_it_with_itself": 1, "bond_lengths_ang": {"surface Pt": [2.47, 2.48, 2.49]}, "height_over_the_clean_face's_outermost_heavy_atom_ang": 1.8, "binding_energy_eV": {"r²SCAN": 198.43, "RPBE": 198.52, "PBEsol": 198.57}, "shifts": [{"from": "free SiMe3Cl's Cl bonded to Si", "eV": {"r²SCAN": -1.11, "RPBE": -1.21, "PBEsol": -0.92}, "initial-state_part_in_r²SCAN_eV": 2.64, "final-state_part_in_r²SCAN_eV": -3.75}], "in_r²SCAN": {"bader_charge_without_and_with_the_hole_e": [-0.33, 0.02], "species'_gain_of_bader_electrons_with_the_hole": 0.67, "correction_for_the_hole's_images_already_included_eV": 0.0}}, {"line": "C 1s", "atom": "C3", "which_is": "C in C3H9Si, bonded to 3 H and Si", "atoms_like_it_with_itself": 3, "bond_lengths_ang": {"H": [1.09, 1.09, 1.1], "Si": [1.87]}, "height_over_the_clean_face's_outermost_heavy_atom_ang": 3.2, "binding_energy_eV": {"r²SCAN": 282.9, "RPBE": 283.01, "PBEsol": 282.93}, "shifts": [{"from": "free SiMe3Cl's C bonded to 3 H and Si", "eV": {"r²SCAN": -1.46, "RPBE": -1.57, "PBEsol": -1.43}, "initial-state_part_in_r²SCAN_eV": 0.58, "final-state_part_in_r²SCAN_eV": -2.04}], "in_r²SCAN": {"bader_charge_without_and_with_the_hole_e": [-0.75, -1.4], "species'_gain_of_bader_electrons_with_the_hole": 0.42, "correction_for_the_hole's_images_already_included_eV": -0.11}}, {"line": "Pt 4f7/2", "atom": "Pt4", "which_is": "surface Pt bonded to 9 Pt, and to Si of the species", "atoms_like_it_with_itself": 1, "bond_lengths_ang": {"Pt": "2.70 to 2.94", "species Si": [2.35]}, "height_over_the_clean_face's_outermost_heavy_atom_ang": 0.2, "binding_energy_eV": {"r²SCAN": 71.43, "RPBE": 71.36, "PBEsol": 71.31}, "shifts": [{"from": "the substrate's own line", "eV": {"r²SCAN": 0.37, "RPBE": 0.29, "PBEsol": 0.24}, "initial-state_part_in_r²SCAN_eV": -0.13, "final-state_part_in_r²SCAN_eV": 0.5}], "in_r²SCAN": {"bader_charge_without_and_with_the_hole_e": [-0.51, -0.4], "correction_for_the_hole's_images_already_included_eV": 0.0}}, {"line": "Pt 4f7/2", "atom": "Pt5", "which_is": "surface Pt bonded to 9 Pt, and to Cl of the species", "atoms_like_it_with_itself": 3, "bond_lengths_ang": {"Pt": "2.68 to 2.99", "species Cl": [2.47]}, "height_over_the_clean_face's_outermost_heavy_atom_ang": 0.0, "binding_energy_eV": {"r²SCAN": 70.97, "RPBE": 70.94, "PBEsol": 70.94}, "shifts": [{"from": "the substrate's own line", "eV": {"r²SCAN": -0.09, "RPBE": -0.13, "PBEsol": -0.12}, "initial-state_part_in_r²SCAN_eV": -0.22, "final-state_part_in_r²SCAN_eV": 0.13}], "in_r²SCAN": {"bader_charge_without_and_with_the_hole_e": [0.04, 0.09], "correction_for_the_hole's_images_already_included_eV": 0.0}}], "agreement_of_the_functionals": {"shifts_whose_sign_they_agree_on": 4, "shifts_whose_sign_they_disagree_on": 0, "other_shifts_within_0.1_eV_of_zero_in_one_or_more": 1, "their_mean_span": "0.16 eV, or 16% of the shifts' mean size"}, "clean_face's_top_atoms'_binding_energies_in_r²SCAN_eV": ["Pt bonded to 9 Pt, 0.0 Å deep: 70.72", "Pt bonded to 12 Pt, 2.3 Å deep: 71.01"], "structure": {"about": "In Å, with z along the outward normal. The atoms with lines are numbered, and the rest of the species and the slab's nearest atoms follow.", "cell_ang": [[11.102, 0.0, 0.0], [-5.551, 9.615, 0.0], [0.0, 0.0, 22.0]], "atoms": ["Si1 0.00 0.00 0.00", "Cl2 2.84 -3.32 -0.79", "C3 -1.11 1.37 0.62", "Pt4 0.03 -0.08 -2.35", "Pt5 4.32 -2.46 -2.57", "C 1.74 0.30 0.63", "H 2.11 1.29 0.33", "H 1.73 0.27 1.73", "H 2.45 -0.45 0.28", "C -0.64 -1.63 0.67", "H -1.66 -1.83 0.33", "H -0.01 -2.47 0.38", "H -0.65 -1.58 1.77", "H -2.15 1.22 0.33", "H -1.07 1.39 1.72", "H -0.79 2.36 0.26", "Pt 2.82 -5.04 -2.57", "Pt 1.33 -2.46 -2.57", "Pt 5.58 -1.72 -4.81", "Pt -1.32 2.25 -2.57", "Pt 7.03 -2.51 -2.55", "Pt 5.63 -0.08 -2.56", "Pt -2.73 -0.11 -2.54", "Pt 1.45 2.30 -2.55", "Pt 2.83 -0.07 -2.60", "Pt 5.64 -4.94 -2.60", "Pt 4.21 -4.12 -4.84", "Pt 2.82 -1.71 -4.84", "Pt -1.38 -2.52 -2.56", "Pt -1.33 0.67 -4.83", "Pt 0.07 -1.70 -4.79", "Pt 1.41 0.68 -4.83"]}, "run_times": ["the ground state of a slab in VASP, in PBEsol and then RPBE and then r²SCAN (78 atoms): 1,713 s on 16 vCPUs (AMD EPYC).", "a core hole of a slab in VASP, in PBEsol and then RPBE and then r²SCAN, 5 runs (78 atoms): 1,412 to 2,161 s each on 16 vCPUs (AMD EPYC, Intel Xeon)."]}